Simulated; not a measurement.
{"formula": "SrIn2As2", "space_group": "P6_3/mmc", "property": "the elastic constants, and the bulk, shear and Young's moduli", "method": {"name": "small strains, starting from the crystal as relaxed in revTPSS", "program": "VASP 6.6.1", "run_in": "revTPSS", "as_run": ["VASP strained the relaxed crystal, in revTPSS."], "in_general": "The cell is strained slightly along each independent direction, its atoms are relaxed, and the elastic constants are read from the stresses, in the ground state's own method and magnetic order. The moduli are Hill's means for a dense polycrystal at 0 K. They say how a perfect crystal gives at first, and nothing of when it yields or breaks. Our DFT code, VASP or ABINIT gives the forces and stresses, and our own scripts fit the constants to them. Outside our DFT code they also relax the atoms, and they correct VASP's stress for its cutoff."}, "notes": ["VASP strained the relaxed crystal, in revTPSS."], "structure": {"cell": {"a": 4.247, "c": 18.13}, "sites": [["Sr", "2a", 0, 0, 0], ["In", "4f", "1/3", "2/3", 0.1733], ["As", "4f", "1/3", "2/3", 0.6088]], "relaxed_in": "revTPSS", "starting_structure": "a calculated one from the Materials Project"}, "values": {"bulk_modulus_in_GPa": 45, "shear_modulus_in_GPa": 29, "Young's_modulus_in_GPa": 71}, "notes_on_the_results": {"notes": ["Elastic constants in GPa (atoms relaxed under strains of about 1%, x along a and y in the plane of a and b): C₁₁ = 85.6, C₁₂ = 26.2, C₁₃ = 25.9, C₃₃ = 82.4, C₄₄ = 27.4.", "A polycrystal, by Hill's mean: bulk modulus 45.5 GPa, shear modulus 28.6 GPa, Young's modulus 70.8 GPa, Poisson's ratio 0.24."]}, "run_times": {"this_calculation": ["The learned potential PET-OMat, finite-difference Hessian to precondition DFT's relaxation, 5 runs (10 atoms): 7 to 15 s each on 4 vCPUs (Intel Xeon), summing to 63 s.", "VASP, revTPSS relaxation in a fixed cell for the elastic constants, 3 runs (10 atoms, 784 k-points): from 15 min (2 steps) to 25 min (4 steps) on 16 vCPUs (AMD EPYC), summing to 60 min.", "VASP, revTPSS relaxation in a fixed cell for the elastic constants, 2 runs (10 atoms, 784 k-points, 5 steps): 47 to 51 min each on 32 vCPUs (Intel Xeon).", "VASP, revTPSS single point for the elastic constants (10 atoms, 784 k-points): 7.1 min on 16 vCPUs (AMD EPYC).", "Together these used 70 vCPU-hours."]}}